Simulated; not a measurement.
{"formula": "LuNi2B2C", "space_group": "I4/mmm", "property": "sound speeds, the Debye temperature, and rough estimates of the thermal conductivity", "method": {"name": "Christoffel's equation for sound, starting from the crystal as relaxed in revPBE+D3", "program": "dft", "run_in": "revPBE+D3", "by_quantity": ["Debye temperature, longitudinal speed of sound, transverse speed of sound: revPBE+D3, from the elastic constants"], "in_general": "The elastic constants, from strained cells in the ground state's own method, give the speeds and the Debye temperature. Cahill's model gives the conductivity of a glass, and Slack's formula a rough one for the crystal, with no scattering calculated and the anharmonicity guessed from Poisson's ratio. In our test on 51 measured crystals, with r²SCAN's elastic constants, Slack's was typically off by a factor of 2.6, either way. The ground state's own program gives the stresses. Our own scripts fit the elastic constants to them, and apply the published formulas."}, "values": {"longitudinal_sound_speed_of_a_polycrystal_in_km/s": 5.92, "shear_sound_speed_of_a_polycrystal_in_km/s": 3.01, "Debye_mean_of_the_sound_speeds_in_km/s": 3.31, "highest_sound_speed_in_any_direction_in_km/s": 6.7, "lowest_sound_speed_in_any_direction_in_km/s": 2.56, "acoustic_impedance_of_a_polycrystal_in_MRayl": 52.2, "Debye_temperature_from_the_elastic_constants_in_K": 454, "least_lattice_thermal_conductivity_at_300_K_by_Cahill's_model_in_W/(m_K)": 1.19, "lattice_thermal_conductivity_at_300_K_by_Slack's_formula_in_W/(m_K)": null}, "structure": {"cell": {"a": 3.428, "c": 10.451}, "sites": [["Lu", "2a", 0, 0, 0], ["Ni", "4d", 0, 0.5, 0.25], ["B", "4e", 0, 0, 0.3581], ["C", "2b", 0, 0, 0.5]], "relaxed_in": "revPBE+D3", "starting_structure": "a calculated one from the Materials Project"}, "notes_on_the_results": {"notes": ["Sound, from the elastic constants by the DFT code's revPBE+D3: in a polycrystal 5.92 km/s lengthwise and 3.01 in shear, from a bulk modulus of 203 GPa, a shear modulus of 79.7 GPa and a density of 8.81 g/cm³. Its acoustic impedance is 52.2 MRayl.", "The three waves' speeds in km/s are 5.75, 4.28 and 2.59 along a; 6.10, 2.59 and 2.59 along c. Over all directions they range from 2.56 to 6.70.", "Debye temperature: 454 K, from a mean speed of 3.31 km/s, which is over the single crystal's directions and weights the slowest waves most.", "Cahill's model gives 1.19 W/(m K) at 300 K for the conductivity that its lattice would have as a glass, which is roughly the least that it could have.", "In revPBE+D3 it is a metal, whose electrons carry and scatter heat, so Slack's estimate is left out."]}, "run_times": {"this_calculation": ["revPBE+D3 relaxation in a fixed cell for the elastic constants, 4 runs (6 atoms, 20×20×20 k-mesh): from 33 s (4 steps) to 91 s (5 steps) on 16 vCPUs (AMD EPYC), summing to 4.3 min."]}}